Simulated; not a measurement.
{"formula": "RbIn2NpI6", "space_group": "R3", "property": "Mössbauer parameters", "of": {"nucleus": "237Np"}, "method": {"name": "r²SCAN", "program": "dft", "known_error": "In our tests its isomer shifts missed 6 measured ones by 6 mm/s on average, of a range of 92."}, "notes": ["The parameters are for atoms at rest. They are calculated with harder PAW data than usual. Velocities are for the γ ray of 59.54 keV. They are calculated without the U, on the structure and in the magnetic order that r²SCAN+U gave. The coupling is eQVzz, for the ground level's tabulated quadrupole moment Q of +3886 mb (Stone, IAEA, INDC(NDS)-0833, 2021).", "The isomer shift is against NpAl₂, from the density at the nucleus by a straight line that is fitted to the measured shifts of 6 sites. So few sites, of which only one is in a metal, make the known error itself unsure. The one of Np(VI) was missed by 16 mm/s when it was left out of the fit. We haven't compared this nucleus's calculated couplings with measured ones.", "Spin–orbit coupling is left out, which can move the gradients at and beside In, Np and I. In our tests it moved some heavy elements' by next to nothing, and Bi's in Bi₂Se₃ by over half.", "The gradients are those of the magnetic state, whose order, uneven filling of the orbitals or slight distortion can give a site a gradient or an asymmetry that the structure's symmetry forbids.", "The remaining notes are on the crystal's structure and ground state.", "The ground state's moments on neptunium are the spins alone, without the orbital moments that spin–orbit coupling brings. The real moments on neptunium, and their order, may be quite different, or they may vanish.", "r²SCAN+U can choose the wrong magnetic order, or give one to a crystal that really has none."], "caution": "The crystal's structure or ground state is in some doubt; see the notes after the results.", "structure": {"cell": {"a": 8.697, "c": 22.746}, "sites": [["Rb", "3a", 0, 0, 0], ["In", "3a", 0, 0, 0.1959], ["In", "3a", 0, 0, 0.709], ["Np", "3a", 0, 0, 0.5139], ["I", "9b", 0.0512, 0.3508, 0.1054], ["I", "9b", 0.0666, 0.6927, 0.2695]], "relaxed_in": "r²SCAN+U (U = 1 eV on Np)", "starting_structure": "a calculated one from the Alexandria database"}, "values": {"sites": {"Np": {"isomer_shift_mm_per_s": 29, "quadrupole_coupling_mm_per_s": null}}}, "ground_state": {"method": "r²SCAN+U", "program": "dft", "energy_above_hull_meV_per_atom": 39, "magnetic_order": "ferromagnetic", "kind_of_order_is_decided_in_this_method": false}, "notes_on_the_results": {"notes": ["At Np the calculation gives a quadrupole coupling eQVzz of −11.41 mm/s, from Vzz = −5.83 along c and η = 0, with Vzz in 10²¹ V/m².", "No quadrupole coupling is given as a value, since the f shell may be partly filled, and this calculation can't be relied on for which of its orbitals are filled.", "No hyperfine field is given, since at Np it usually comes mostly from the 5f electrons' orbital moment, which needs spin–orbit coupling.", "The remaining notes are on the crystal's structure and ground state.", "The magnetic order is undecided, since the lowest states are too close to rank with confidence. The spins lie 8.7 Å or more apart and hardly couple, so they would be paramagnetic at all but the lowest temperatures.", "The electrons with a U may settle in several states, and this is the lowest that a search found in this cell."]}, "run_times": {"this_property": ["r²SCAN single point (10 atoms, 25 k-points, spin-polarised): 69 s on 4 vCPUs (Intel Xeon).", "r²SCAN single point (10 atoms, 98 k-points, spin-polarised): 63 s on 16 vCPUs (Intel Xeon).", "r²SCAN single point with electric field gradients (10 atoms, 98 k-points, spin-polarised, 800 eV cutoff): 1.9 min on 16 vCPUs (Intel Xeon).", "Together these used 52 vCPU-minutes."]}}